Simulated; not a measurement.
{"film": "amorphous SiOCN with 11% H", "gas": "Xe", "method": "Plane-wave PAW DFT in VASP 6.6.1, at Γ, in fixed periodic cells with one neutral molecule or atom of the gas. The learned potential PET-MAD-S 1.6, with D3, proposed the sites and paths, and chose the optimiser's steps. Any structure here was then relaxed on r²SCAN+rVV10's own forces, with a cutoff of 400 eV and VASP's standard PAW datasets for most non-metals. Those settings also gave the vibrations, and leave multiple bonds such as N₂'s about 1% too long. Energies are single points at those structures, with more accurate datasets and a cutoff of 600 eV, in r²SCAN+rVV10, rev-vdW-DF2, PBE0-D3(BJ) and r²SCAN. The last lacks long-range dispersion, and any of them may prefer another site or path than the first's. Spin is assumed to be absent. Energies have no zero-point or thermal term, unless they say so.", "cells": "The film is modelled by 5 periodic cells, with no surface, which were chosen from 12 for a low energy and a wide gap. Each was built from chosen groups, with no dangling bond, by Wooten, Winer and Weaire's bond switching on our own rough springs, at a chosen 2.25 g/cm³, so its chemistry is assumed, and a deposited film has more defects. The learned potential PET-MAD-S 1.6 then relaxed each, with or without a brief anneal, and kept whichever of 40 or more local disturbances lowered it, and r²SCAN+rVV10 relaxed it to zero stress. This case tried 5 of them, with their atoms relaxed again in VASP.", "check_against_measurements": "This case has no verdict of its own. r²SCAN+rVV10's medians, with zero-point energy, were compared with measurements by marks that were set beforehand. Plain, melt-quenched amorphous SiO₂ passes, against silica glass. For He, Ne, H₂, O₂, Ar and N₂ the barriers to diffusion are off by 0.11 eV (14%) on average, and the permeabilities, at 200 to 1,000 °C, by a factor of 5. With Kr too, the permeabilities' activation energies are off by 0.16 eV (19%). Ar's barriers are too high, and O₂'s and N₂'s too low. SiO₂ of ordinary density that was built by bond switching is too open: its permeabilities are about 30 times too high, and their activation energies just miss their mark of 25%. A looser set of four barriers to diffusion, whose real films may differ from these cells, is off by 44%, and misses its mark of 35%. He's in amorphous ZrSiO₄ is within 1%, and water's is too low by under 10% in SiO₂ and by about a quarter in porous SiCOH, but H₂'s in hydrogenated carbon is six times too high. Against membranes that probably have pores or defects, with no mark, the activation energies of He and H₂ in SiC:H are six to eight times too high, and in the most methylated SiCOH, He's is about 20% too high and CO₂'s a third of the measured one. So a deposited film may pass a gas far more easily than these cells do.", "known_errors": "These are of the barrier to permeation in r²SCAN+rVV10, with percentages of the values' mean size. A case's cells scatter by 0.42 eV (37%) on average, as a standard deviation, so a median of five is itself rough. In cells of 22 films, nearly all of light elements, eight k-points or single points in a second code (our DFT code) each moved it by under 0.01 eV (under 1%) on average. Relaxing at the final settings moved it by 0.02 eV (1%), mostly through one cell that fell by a fifth. In the learned potential, eight copies of the cell with one molecule lowered it by 0.04 eV (3%) on average, and by up to 0.12 eV, in the 20 that converged. A harder search from another seed gave the same value, to 0.03 eV, in 24 of 28 cells, a lower one in two, a higher one in one, and no path in one. ", "film_alone": {"atoms_in_a_cell": {"Si": 40, "O": 40, "N": 18, "C": 10, "H": 14}, "density_g_per_cm3": 2.34, "median_gap_at_Γ_eV": {"r²SCAN+rVV10": 4.68, "rev-vdW-DF2": 4.05, "PBE0-D3(BJ)": 6.46, "r²SCAN": 4.78}}, "definitions": "A cell's path is the lowest that was found on which the gas can go on without end, in any one direction, through the periodic film. A window is a narrow place between two voids, and a top is a maximum of the energy along a path. The barrier to permeation is the highest top's energy minus the free gas's, and is negative where the whole path lies below that. The barrier to diffusion is that top's energy minus the cell's lowest site's, for a gas that has come to equilibrium among the sites. The gas has to stay whole, with no new covalent bond, though it may bind to a metal's ion, and H₂O, NH₃, HF and H₂ to any cation. Nothing here includes pinholes, cracks, grain boundaries, pores wider than a cell or transport after a reaction, any of which can carry far more in a real film. The potential searched the windows, dropping any hop in which the gas reacts, and it alone shows that a path joins up. DFT converged those of its tops that could be the highest, and their rivals, and then relaxed to both sides of the highest. A ring is a loop of the film's bonds at that top. The gas is followed in straight lines from the top to the minima on both sides, and may cross the smallest ring well before or after the top, which counts only if that ring is still whole. A larger ring is also named if one was found around the gas at the top. A top's lowest vibration is taken for the one along the path, and is left out. The gas's vibrations are harmonic, with the film held. One whose force constant is negative or under 0.05 eV/Å² is listed as soft, and is raised to that wherever it's used. The film's strain energy is that of its atoms as they stand, with the gas taken away, minus the relaxed film's. Two of the film's atoms count as bonded up to 0.33 Å beyond their covalent radii's sum, but not a metal to a metal, Si or Ge, nor two cations that only share an edge. A bond is listed as broken or made only if their distance also changes by more than 0.5 Å.", "cells_with_a_value": 5, "median_barrier_to_permeation_eV": {"r²SCAN+rVV10": 2.4, "rev-vdW-DF2": 2.5, "PBE0-D3(BJ)": 2.13, "r²SCAN": 2.78}, "methods_with_dispersion_agree_on_that": {"on_the_sign": true, "spread_eV": 0.37, "as_a_percent_of_r²SCAN+rVV10's": 15}, "median_barrier_to_diffusion_eV": {"r²SCAN+rVV10": 2.76, "rev-vdW-DF2": 2.84, "PBE0-D3(BJ)": 2.56, "r²SCAN": 2.79}, "r²SCAN+rVV10's_medians_with_the_gas's_zero-point_energy_eV": {"permeation": 2.42, "diffusion": 2.77}, "rough_permeability": {"about": "By transition-state theory at each cell's highest top alone: (kT/h) × (q_top/q_gas) × exp(−E/kT) × L²/(3V) ÷ RT. E is the barrier to permeation with no zero-point energy, L the path's repeat and V the cell's volume. q_top is the partition function of the gas's vibrations there, less the lowest, and q_gas the free ideal gas's in a unit volume, both from the bottoms of their wells. Every method takes r²SCAN+rVV10's vibrations. For a dilute gas, the flux through a film is this times the difference in pressure, divided by the thickness. It leaves out other paths and tops, tunnelling, the film's own motion and any change in the film on heating. It's therefore uncertain by a power of ten at best, and by many where the barrier is high, the film is cold or the cells differ. At 25 °C the median cell's lowest site would be half full at about 1e4 Pa, above which the gas isn't dilute and this may not hold.", "median_log10_of_mol_per_m_s_Pa": {"25 °C": {"r²SCAN+rVV10": -55.5, "rev-vdW-DF2": -57.2, "PBE0-D3(BJ)": -50.9, "r²SCAN": -62.0}, "200 °C": {"r²SCAN+rVV10": -40.3, "rev-vdW-DF2": -41.4, "PBE0-D3(BJ)": -37.5, "r²SCAN": -44.4}, "400 °C": {"r²SCAN+rVV10": -32.7, "rev-vdW-DF2": -33.4, "PBE0-D3(BJ)": -30.7, "r²SCAN": -35.6}}, "r²SCAN+rVV10's_in_each_cell": {"25 °C": [-40.3, -55.5, -58.6, -32.8, -94.6], "200 °C": [-30.8, -40.3, -42.3, -26.0, -65.1], "400 °C": [-25.9, -32.7, -34.0, -22.6, -50.1]}}, "by_cell": {"cell 1": {"search": "The potential tried 71 windows and relaxed 8 hops among 9 sites, in 6,168 force calls. The path repeats after 11.7 Å. DFT was run at 1 of its 4 tops, and at 0 of rival paths.", "highest_top": {"energy_above_the_free_gas_eV": {"r²SCAN+rVV10": 1.5, "rev-vdW-DF2": 1.55, "PBE0-D3(BJ)": 1.37, "r²SCAN": 1.9}, "r²SCAN+rVV10": {"it_is": "a converged saddle", "zero-point_energy_above_the_free_gas's_eV": 0.02, "gas's_wavenumbers_per_cm": [110, 140], "nearest_contacts_Å": "Xe···H 2.49, Xe···O 2.77, Xe···O 2.93, Xe···H 2.98, Xe···O 3.06, Xe···C 3.11", "gas's_Bader_charge": 0.05, "from_its_centre_to_the_untouched_film's_nearest_atom_Å": 2.14, "film's_largest_move_Å": "H 0.40", "film's_strain_energy_eV": 0.54, "film's_bonds_changed": "none", "film's_atoms_within_4_Å_of_that_centre": "H -1.65 -1.05 -1.55; O 0.83 -1.28 2.32; O 1.41 2.16 -1.40; H -0.35 -2.07 -2.12; O -1.19 2.65 -0.96; C -1.41 -2.07 -1.84; Si 0.35 3.12 -0.60; N 0.87 2.95 1.03; O -0.50 -3.10 0.90; Si -1.66 -3.08 -0.26; H -1.32 1.78 2.82; Si 0.13 -2.76 2.36; H 0.93 0.10 -3.59; Si 2.07 -0.56 3.06; O -2.90 -2.36 0.59; Si 2.36 2.49 1.80; H 0.32 3.51 1.69; N 2.81 0.95 2.56"}}, "barrier_to_diffusion_eV": {"r²SCAN+rVV10": 1.71, "rev-vdW-DF2": 1.69, "PBE0-D3(BJ)": 1.63, "r²SCAN": 1.71}, "the_step_across_that_top_in_r²SCAN+rVV10": {"gas's_move_Å": 5.1, "film's_largest_move_Å": 0.2, "smallest_ring_found_that_the_gas_passes_through": "Si₈CN₂O₅", "top_above_the_minima_on_its_two_sides,_at_the_relaxations'_settings_eV": [1.43, 1.54]}}, "cell 2": {"search": "The potential tried 72 windows and relaxed 15 hops among 13 sites, in 10,695 force calls. The path repeats after 11.8 Å. DFT was run at 1 of its 5 tops, and at 1 of rival paths.", "highest_top": {"energy_above_the_free_gas_eV": {"r²SCAN+rVV10": 2.4, "rev-vdW-DF2": 2.5, "PBE0-D3(BJ)": 2.13, "r²SCAN": 2.78}, "r²SCAN+rVV10": {"it_is": "a converged saddle", "zero-point_energy_above_the_free_gas's_eV": 0.02, "gas's_wavenumbers_per_cm": [110, 160], "nearest_contacts_Å": "Xe···H 2.48, Xe···H 2.58, Xe···H 2.69, Xe···N 2.78, Xe···H 2.86, Xe···N 2.86", "gas's_Bader_charge": 0.03, "from_its_centre_to_the_untouched_film's_nearest_atom_Å": 1.75, "film's_largest_move_Å": "H 1.00", "film's_strain_energy_eV": 0.94, "film's_bonds_changed": "none", "film's_atoms_within_4_Å_of_that_centre": "H 1.29 -1.23 -1.72; H 0.20 2.07 -1.54; H -2.38 -1.05 0.67; N 1.06 1.69 -1.93; H 0.88 1.33 2.38; N 0.07 0.85 2.74; N -2.26 -1.97 0.24; H 1.00 -2.93 0.30; O -0.83 -1.78 2.43; Si 0.21 -0.81 3.17; C 1.07 -2.00 -2.47; Si -1.25 -2.88 1.32; N -2.08 -1.19 -2.64; O 1.81 3.08 0.09; O 1.72 -1.35 2.89; H 0.96 -2.94 -1.91; Si -0.47 -1.50 -3.37; Si 2.37 2.60 -1.35; C 0.33 -3.69 0.70; Si -2.87 -2.08 -1.34; Si 0.87 1.35 -3.57"}}, "barrier_to_diffusion_eV": {"r²SCAN+rVV10": 2.76, "rev-vdW-DF2": 2.84, "PBE0-D3(BJ)": 2.56, "r²SCAN": 2.79}, "the_step_across_that_top_in_r²SCAN+rVV10": {"gas's_move_Å": 5.5, "film's_largest_move_Å": 0.4, "smallest_ring_found_that_the_gas_passes_through": "Si₉N₆O₃", "top_above_the_minima_on_its_two_sides,_at_the_relaxations'_settings_eV": [2.79, 1.66]}}, "cell 3": {"search": "The potential tried 71 windows and relaxed 9 hops among 14 sites, in 8,767 force calls. The path repeats after 11.6 Å. DFT was run at 1 of its 3 tops, and at 0 of rival paths.", "highest_top": {"energy_above_the_free_gas_eV": {"r²SCAN+rVV10": 2.58, "rev-vdW-DF2": 2.64, "PBE0-D3(BJ)": 2.31, "r²SCAN": 3.0}, "r²SCAN+rVV10": {"it_is": "a converged saddle", "zero-point_energy_above_the_free_gas's_eV": 0.02, "gas's_wavenumbers_per_cm": [100, 160], "nearest_contacts_Å": "Xe···H 2.48, Xe···Si 2.80, Xe···H 2.81, Xe···O 2.87, Xe···N 2.91, Xe···C 2.93", "gas's_Bader_charge": 0.07, "from_its_centre_to_the_untouched_film's_nearest_atom_Å": 1.67, "film's_largest_move_Å": "H 1.80", "film's_strain_energy_eV": 1.25, "film's_bonds_changed": "none", "film's_atoms_within_4_Å_of_that_centre": "H 0.84 -0.84 -2.18; Si -2.09 0.51 1.79; H 0.59 0.83 -2.62; O -0.80 1.32 2.43; N -2.85 -0.27 0.47; C 1.33 0.02 -2.61; H 0.57 -0.71 2.84; Si 2.73 -0.67 1.44; N 3.13 0.52 0.21; Si 2.71 0.65 -1.55; O 2.37 -2.06 0.56; O -2.10 -2.28 -1.17; H -3.30 0.34 -0.20; C 1.60 -0.37 3.03; O 2.23 2.22 -1.63; Si -3.08 -1.88 0.06; O 1.39 -2.92 -1.91; O -2.83 1.94 1.54; O -2.29 -0.62 2.96"}}, "barrier_to_diffusion_eV": {"r²SCAN+rVV10": 2.99, "rev-vdW-DF2": 3.01, "PBE0-D3(BJ)": 2.76, "r²SCAN": 3.04}, "the_step_across_that_top_in_r²SCAN+rVV10": {"gas's_move_Å": 8.6, "film's_largest_move_Å": 0.5, "smallest_ring_found_that_the_gas_passes_through": "Si₈C₂NO₅", "larger_ring_found_around_the_gas_at_the_top": "Si₉C₂N₄O₃", "top_above_the_minima_on_its_two_sides,_at_the_relaxations'_settings_eV": [2.12, 3.02]}}, "cell 4": {"search": "The potential tried 72 windows and relaxed 12 hops among 18 sites, in 8,196 force calls. The path repeats after 11.8 Å. DFT was run at 1 of its 4 tops, and at 1 of rival paths.", "highest_top": {"energy_above_the_free_gas_eV": {"r²SCAN+rVV10": 1.07, "rev-vdW-DF2": 1.25, "PBE0-D3(BJ)": 0.92, "r²SCAN": 1.43}, "r²SCAN+rVV10": {"it_is": "a converged saddle", "zero-point_energy_above_the_free_gas's_eV": 0.01, "gas's_wavenumbers_per_cm": [100, 130], "nearest_contacts_Å": "Xe···H 2.56, Xe···O 2.88, Xe···O 2.92, Xe···O 3.13, Xe···Si 3.18, Xe···C 3.21", "gas's_Bader_charge": 0.06, "from_its_centre_to_the_untouched_film's_nearest_atom_Å": 2.32, "film's_largest_move_Å": "H 0.94", "film's_strain_energy_eV": 0.38, "film's_bonds_changed": "none", "film's_atoms_within_4_Å_of_that_centre": "H 2.46 0.55 0.46; O -1.44 -2.45 -0.45; O -1.47 2.50 0.32; O 1.01 2.96 -0.10; Si -0.45 3.04 -0.83; C 3.08 -0.24 0.88; O -0.30 2.32 -2.33; O -2.81 -1.28 1.32; Si -0.12 -3.36 -0.17; N 1.64 -2.95 0.06; H 2.78 -0.38 1.93; Si -2.94 -1.86 -0.21; Si 3.07 -1.86 0.01; O -3.44 -0.79 -1.32; H -3.70 0.59 1.27"}}, "barrier_to_diffusion_eV": {"r²SCAN+rVV10": 1.47, "rev-vdW-DF2": 1.64, "PBE0-D3(BJ)": 1.38, "r²SCAN": 1.53}, "the_step_across_that_top_in_r²SCAN+rVV10": {"gas's_move_Å": 8.5, "film's_largest_move_Å": 0.1, "smallest_ring_found_that_the_gas_passes_through": "Si₁₁C₂N₂O₇", "top_above_the_minima_on_its_two_sides,_at_the_relaxations'_settings_eV": [1.43, 1.42]}}, "cell 5": {"search": "The potential tried 71 windows and relaxed 4 hops among 19 sites, in 6,676 force calls. The path repeats after 11.4 Å. DFT was run at 1 of its 2 tops, and at 1 of rival paths.", "highest_top": {"energy_above_the_free_gas_eV": {"r²SCAN+rVV10": 4.71, "rev-vdW-DF2": 4.68, "PBE0-D3(BJ)": 4.53, "r²SCAN": 5.15}, "r²SCAN+rVV10": {"it_is": "a converged saddle", "zero-point_energy_above_the_free_gas's_eV": 0.02, "gas's_wavenumbers_per_cm": [130, 190], "nearest_contacts_Å": "Xe···O 2.66, Xe···O 2.76, Xe···O 2.76, Xe···O 2.77, Xe···Si 2.81, Xe···O 2.99", "gas's_Bader_charge": 0.08, "from_its_centre_to_the_untouched_film's_nearest_atom_Å": 1.79, "film's_largest_move_Å": "H 1.56", "film's_strain_energy_eV": 2.59, "film's_bonds_changed": "none", "film's_atoms_within_4_Å_of_that_centre": "O 1.31 -2.31 0.07; O -1.33 -2.14 1.12; O 1.17 2.47 -0.41; O -1.88 1.78 -1.00; Si -0.44 2.62 -0.90; O 2.96 0.31 0.36; Si -0.01 -2.99 0.75; Si 2.64 1.84 -0.22; Si -2.65 -1.25 1.47; N -3.30 -0.24 0.24; Si -3.12 1.45 0.03; O -0.90 3.51 0.38; O -2.37 -0.30 2.78; O -0.08 2.55 2.79; Si -1.37 3.15 1.89; Si 2.72 -2.78 -0.60; N -0.34 3.02 -2.58"}}, "barrier_to_diffusion_eV": {"r²SCAN+rVV10": 5.16, "rev-vdW-DF2": 5.13, "PBE0-D3(BJ)": 5.05, "r²SCAN": 5.26}, "the_step_across_that_top_in_r²SCAN+rVV10": {"gas's_move_Å": 8.9, "film's_largest_move_Å": 0.2, "smallest_ring_found_that_the_gas_passes_through": "Si₇N₂O₅", "top_above_the_minima_on_its_two_sides,_at_the_relaxations'_settings_eV": [5.17, 5.16]}}}, "run_times": ["r²SCAN+rVV10 relaxation and vibrations of the free gas, in VASP (1 atoms): 48 s on 16 vCPUs (AMD EPYC).", "single points in r²SCAN+rVV10, then rev-vdW-DF2, then r²SCAN, then PBE0-D3(BJ), in VASP, 16 runs (1 to 123 atoms): 169 to 2,232 s each on 16 vCPUs (AMD EPYC, Intel Xeon).", "r²SCAN+rVV10 relaxation of the film alone, in VASP, 9 runs (122 atoms): 182 to 713 s each on 16 vCPUs (AMD EPYC, Intel Xeon).", "the search for sites and paths with the learned potential PET-MAD-S 1.6, 5 runs (123 atoms): 843 to 1,642 s each on 16 vCPUs (AMD EPYC, Intel Xeon).", "r²SCAN+rVV10 relaxation of the gas at a site, in VASP, 15 runs (123 atoms): 139 to 617 s each on 16 vCPUs (AMD EPYC, Intel Xeon).", "r²SCAN+rVV10 search for the saddle at a top, in VASP, 8 runs (123 atoms): 361 to 741 s each on 16 vCPUs (AMD EPYC, Intel Xeon).", "r²SCAN+rVV10 relaxations from both sides of the highest top, in VASP, 5 runs (123 atoms): 1,096 to 2,008 s each on 16 vCPUs (AMD EPYC, Intel Xeon).", "single points in r²SCAN+rVV10, in VASP, 10 runs (122 atoms): 239 to 713 s each on 16 vCPUs (AMD EPYC, Intel Xeon).", "r²SCAN+rVV10 vibrations of the gas in the held film, in VASP, 10 runs (123 atoms): 357 to 642 s each on 16 vCPUs (AMD EPYC, Intel Xeon)."]}